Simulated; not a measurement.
{"property": "core-level binding energies and their shifts (XPS)", "surface": "Ru(0001), with a quarter layer of O in hcp hollows (2×2)", "species": "RuO4 (ruthenium tetroxide), after a reaction on the surface. It is split into O2Ru (bonded to the surface's Ru) and 2 × O (bonded to the surface's Ru). Within the adsorbate 2 Ru–O bonds opened.", "structure_from": "r²SCAN+rVV10 in our DFT code relaxed it, after a search with a learned potential. That search was for the whole adsorbate and met this product on the way, so other products may lie lower, and the barrier to it wasn't calculated. In that functional it lies at -4.76 eV from the clean slab and the free adsorbate.", "series": ["Core levels of the products of the adsorption of compounds of Ru on Ru(0001), with a quarter layer of O in hcp hollows (2×2), changing the ligands", "Core levels of the products of the adsorption of RuO4 on metals with adsorbed O, changing the metal, with its usual cover of O", "Core levels of the products of the adsorption of RuO4 on the metals, nitrides and oxides that meet in selective deposition, changing the surface", "Core levels of the products of the adsorption of RuO4 on Ru(0001), changing how the surface is ended"], "slab": "The slab was cut from the bulk crystal, with 4 atomic layers. The lowest 2 are held at the bulk's places. Here its cell has 65 Ru and 8 O in all, on 1.01 nm², which makes 0.99 of the added species per nm².", "definition": "A binding energy is the energy that takes one electron out of that atom's core shell, with the other electrons relaxed and the nuclei held, as in the main line of an X-ray photoelectron spectrum (XPS). It counts from the Fermi level. For a shift from a gas, the clean face's work function is added. A shift is this line less the other, so that a positive one is a higher binding energy. Its initial-state part is the change in the depth of the shell's Kohn–Sham level without a hole, and its final-state part is the rest, which is negative where the hole is better screened. Satellites, multiplets and vibrations are left out.", "method": "Plane-wave PAW DFT in VASP 6.6.1, in r²SCAN, RPBE and PBEsol, all on that one structure, with a cutoff of 450 eV, real-space projectors, Gaussian smearing of 0.15 eV, a shifted 3×3 mesh, and the Coulomb kernel cut off across the vacuum. The PAW files are Ru and O. Each energy is the difference of two self-consistent total energies, with and without the hole (ΔSCF). The hole is spherical and has no spin, and the rest of the core is frozen. The runs have no spin. The electron goes to the Fermi level. Our own classical correction, for a charge and its mirror image with the calculated dipole, takes out the repulsion of the hole's periodic images. Charges are Bader's, from critic2, and count the hole's own. They're only a rough guide to a shift, since a hole makes its atom's basin swell, and the border between two atoms of one element moves easily. So a species' gain of Bader electrons overstates what the hole draws from the slab, most of all where its atom is bonded to the surface. A bond here is a distance within about 0.4 Å of the sum of two covalent radii.", "scale": "The calculation gives only differences, so each functional is made to match one measured line of each element, which no shift depends on: Ru 3d5/2 at 280 eV from the Fermi level in ruthenium (as given by the X-Ray Data Booklet); O 1s at 539.9 eV in H2O gas (as given by Ozaki et al., 2016).", "known_errors": "Our lab check was on faces of metals, clean and with atoms or small molecules. r²SCAN missed 19 measured shifts of the substrate's own top atoms by 0.07 eV on average, or 20% of their mean size (RPBE by 0.06 eV and PBEsol by 0.06 eV), and by 0.1 at most, and had the right sign in 15 of the 15 of 0.2 eV or more. It missed 34 binding energies by 0.20 eV on average, or 0.05% (RPBE by 0.26 eV and PBEsol by 0.27 eV), and by 0.7 at most. In a change of those from one species or surface to another it missed by 0.29 eV, or 23% of the changes' mean size. That met our own marks. It had no case like this one, with such a species on this sort of substrate, so these values' errors may be larger. A transition metal's own line in a compound is less sure: r²SCAN missed 6 measured shifts of Ti, Cr, Fe and Co between gases by 0.45 eV on average, or 18% (HSE06 by 0.30 eV). On the molecules by which we chose the PAW files, r²SCAN's shifts differed on average from those of all-electron PySCF, whose whole core relaxes, by 0.34 eV for Ru (5%; 3 molecules; 0.07 eV in the final-state part alone) and 0.03 eV for O (2%; 8 molecules; 0.05 eV in the final-state part alone). In tests on Al, Cu or Ru, a line moved by 0.02 eV on average and 0.07 at most with the holes twice as far apart, at the same coverage (6 holes, in PBEsol); by 0.01 eV on average and 0.02 at most with a finer k-mesh (6 holes, in PBEsol); by 0.04 eV on average and 0.14 at most with a cutoff of 600 eV and exact projectors (6 holes, in r²SCAN). At the top of a tall species the holes' distance moved one by 0.11 eV. No thicker slab of a metal was tested. No shift of a surface species from a free molecule was checked against measurements, and such a one also has the error of the face's vacuum level. The lines are for this coverage, and include the field of the species in the other cells. In three PBEsol tests outside metals, a quarter of the coverage moved a line by 0.14 to 0.37 eV, or 14 to 27% of the species' change to the vacuum level. A line also depends on its structure: bonds 0.02 Å shorter moved one molecule's Hf 4f by 0.22 eV.", "substrate": {"about": "Its own lines are of a hole in a supercell of 96 atoms of the bulk crystal, at the slab's calculated lattice. The scales' crystals have lattices of their own, so even a pure metal's line can differ a little from the one that sets its scale.", "binding_energy_eV": {"Ru 3d5/2": {"r²SCAN": 279.99, "RPBE": 280.0, "PBEsol": 279.99}}, "clean_face's_work_function_eV": {"r²SCAN": 5.21, "RPBE": 5.02, "PBEsol": 5.3}, "work_function_with_the_species_in_r²SCAN_eV": 5.76}, "lines": [{"line": "Ru 3d5/2", "atom": "Ru1", "which_is": "Ru in O2Ru, bonded to 2 O, and to 2 Ru of the surface", "atoms_like_it_with_itself": 1, "bond_lengths_ang": {"O": [1.66, 1.77], "surface Ru": [2.58, 2.58]}, "height_over_the_clean_face's_outermost_heavy_atom_ang": 1.1, "binding_energy_eV": {"r²SCAN": 281.24, "RPBE": 281.02, "PBEsol": 280.99}, "shifts": [{"from": "the substrate's own line", "eV": {"r²SCAN": 1.25, "RPBE": 1.03, "PBEsol": 0.99}, "initial-state_part_in_r²SCAN_eV": 1.1, "final-state_part_in_r²SCAN_eV": 0.15}, {"from": "free RuO4's Ru bonded to 4 O", "eV": {"r²SCAN": -9.2, "RPBE": -8.84, "PBEsol": -8.56}, "initial-state_part_in_r²SCAN_eV": -4.95, "final-state_part_in_r²SCAN_eV": -4.25}], "in_r²SCAN": {"bader_charge_without_and_with_the_hole_e": [1.15, 0.77], "species'_gain_of_bader_electrons_with_the_hole": 1.16, "correction_for_the_hole's_images_already_included_eV": 0.0}}, {"line": "O 1s", "atom": "O2", "which_is": "O, bonded to 3 Ru of the surface", "atoms_like_it_with_itself": 2, "bond_lengths_ang": {"surface Ru": [1.92, 2.02, 2.04]}, "height_over_the_clean_face's_outermost_heavy_atom_ang": 0.1, "binding_energy_eV": {"r²SCAN": 529.97, "RPBE": 530.1, "PBEsol": 530.33}, "shifts": [{"from": "free RuO4's O bonded to Ru", "eV": {"r²SCAN": -4.14, "RPBE": -4.04, "PBEsol": -3.79}, "initial-state_part_in_r²SCAN_eV": -0.67, "final-state_part_in_r²SCAN_eV": -3.47}], "in_r²SCAN": {"bader_charge_without_and_with_the_hole_e": [-0.77, -0.61], "species'_gain_of_bader_electrons_with_the_hole": 0.88, "correction_for_the_hole's_images_already_included_eV": 0.0}}, {"line": "O 1s", "atom": "O3", "which_is": "O in O2Ru, bonded to Ru, and to Ru of the surface", "atoms_like_it_with_itself": 1, "bond_lengths_ang": {"Ru": [1.77], "surface Ru": [2.02]}, "height_over_the_clean_face's_outermost_heavy_atom_ang": 0.8, "binding_energy_eV": {"r²SCAN": 529.81, "RPBE": 529.89, "PBEsol": 530.09}, "shifts": [{"from": "free RuO4's O bonded to Ru", "eV": {"r²SCAN": -4.3, "RPBE": -4.24, "PBEsol": -4.02}, "initial-state_part_in_r²SCAN_eV": -0.91, "final-state_part_in_r²SCAN_eV": -3.39}], "in_r²SCAN": {"bader_charge_without_and_with_the_hole_e": [-0.78, -0.6], "species'_gain_of_bader_electrons_with_the_hole": 0.87, "correction_for_the_hole's_images_already_included_eV": 0.0}}, {"line": "O 1s", "atom": "O4", "which_is": "O in O2Ru, bonded to Ru", "atoms_like_it_with_itself": 1, "bond_lengths_ang": {"Ru": [1.66]}, "height_over_the_clean_face's_outermost_heavy_atom_ang": 2.2, "binding_energy_eV": {"r²SCAN": 529.47, "RPBE": 529.54, "PBEsol": 529.69}, "shifts": [{"from": "free RuO4's O bonded to Ru", "eV": {"r²SCAN": -4.63, "RPBE": -4.6, "PBEsol": -4.42}, "initial-state_part_in_r²SCAN_eV": -1.1, "final-state_part_in_r²SCAN_eV": -3.53}], "in_r²SCAN": {"bader_charge_without_and_with_the_hole_e": [-0.58, -0.49], "species'_gain_of_bader_electrons_with_the_hole": 0.98, "correction_for_the_hole's_images_already_included_eV": 0.0}}, {"line": "Ru 3d5/2", "atom": "Ru5", "which_is": "surface Ru bonded to O and 9 Ru, and to O and Ru of the species", "atoms_like_it_with_itself": 2, "bond_lengths_ang": {"O": [2.03], "Ru": "2.67 to 2.81", "species O": [2.02], "species Ru": [2.58]}, "height_over_the_clean_face's_outermost_heavy_atom_ang": -1.0, "binding_energy_eV": {"r²SCAN": 280.45, "RPBE": 280.43, "PBEsol": 280.44}, "shifts": [{"from": "the substrate's own line", "eV": {"r²SCAN": 0.45, "RPBE": 0.44, "PBEsol": 0.44}, "initial-state_part_in_r²SCAN_eV": 0.53, "final-state_part_in_r²SCAN_eV": -0.08}], "in_r²SCAN": {"bader_charge_without_and_with_the_hole_e": [0.43, 0.1], "correction_for_the_hole's_images_already_included_eV": 0.0}}, {"line": "Ru 3d5/2", "atom": "Ru6", "which_is": "surface Ru bonded to O and 9 Ru, and to 2 O of the species", "atoms_like_it_with_itself": 1, "bond_lengths_ang": {"O": [2.03], "Ru": "2.68 to 2.79", "species O": [2.04, 2.04]}, "height_over_the_clean_face's_outermost_heavy_atom_ang": -1.0, "binding_energy_eV": {"r²SCAN": 280.59, "RPBE": 280.56, "PBEsol": 280.55}, "shifts": [{"from": "the substrate's own line", "eV": {"r²SCAN": 0.59, "RPBE": 0.56, "PBEsol": 0.56}, "initial-state_part_in_r²SCAN_eV": 0.69, "final-state_part_in_r²SCAN_eV": -0.1}], "in_r²SCAN": {"bader_charge_without_and_with_the_hole_e": [0.63, 0.28], "correction_for_the_hole's_images_already_included_eV": 0.0}}, {"line": "Ru 3d5/2", "atom": "Ru7", "which_is": "surface Ru bonded to 9 Ru, and to O of the species", "atoms_like_it_with_itself": 3, "bond_lengths_ang": {"Ru": "2.58 to 2.72", "species O": [1.92]}, "height_over_the_clean_face's_outermost_heavy_atom_ang": -1.2, "binding_energy_eV": {"r²SCAN": 279.97, "RPBE": 279.97, "PBEsol": 279.97}, "shifts": [{"from": "the substrate's own line", "eV": {"r²SCAN": -0.02, "RPBE": -0.03, "PBEsol": -0.02}, "initial-state_part_in_r²SCAN_eV": 0.08, "final-state_part_in_r²SCAN_eV": -0.1}], "in_r²SCAN": {"bader_charge_without_and_with_the_hole_e": [0.27, -0.05], "range_of_the_like_atoms'_initial-state_shifts_from_this_one_eV": [-0.1, 0.01], "correction_for_the_hole's_images_already_included_eV": 0.0}}], "agreement_of_the_functionals": {"shifts_whose_sign_they_agree_on": 7, "shifts_whose_sign_they_disagree_on": 0, "other_shifts_within_0.1_eV_of_zero_in_one_or_more": 1, "their_mean_span": "0.22 eV, or 7% of the shifts' mean size"}, "clean_face's_top_atoms'_binding_energies_in_r²SCAN_eV": ["O bonded to 3 Ru, 0.0 Å deep: 530.12", "Ru bonded to O and 9 Ru, 1.1 Å deep: 280.10", "Ru bonded to 9 Ru, 1.2 Å deep: 279.49", "Ru bonded to 12 Ru, 3.2 Å deep: 280.20"], "structure": {"about": "In Å, with z along the outward normal. The atoms with lines are numbered, and the rest of the species and the slab's nearest atoms follow.", "cell_ang": [[10.788, 0.0, 0.0], [-5.394, 9.343, 0.0], [0.0, 0.0, 20.0]], "atoms": ["Ru1 0.00 0.00 0.00", "O2 -1.51 -2.50 -0.90", "O3 -0.01 1.76 -0.23", "O4 0.01 -1.15 1.19", "Ru5 1.34 -0.83 -2.04", "Ru6 -0.01 -3.18 -2.10", "Ru7 -2.71 -3.18 -2.25", "O 1.51 -2.50 -0.92", "Ru 2.71 -3.18 -2.25", "Ru -1.34 -0.84 -2.04", "Ru 0.00 1.56 -2.24", "O 0.00 -4.91 -1.03", "O 2.87 0.03 -1.02", "Ru -2.71 -4.75 -4.30", "Ru -1.33 -2.38 -4.29", "Ru -4.07 -2.39 -4.30", "Ru 0.00 -0.10 -4.24", "Ru -3.96 -5.53 -2.21", "Ru 1.32 -2.38 -4.29", "Ru -5.40 -3.08 -2.21", "Ru 0.00 -4.72 -4.33", "Ru -4.14 -0.87 -2.22", "Ru -1.42 -5.58 -2.22", "Ru 2.69 -0.07 -4.33", "Ru 1.42 -5.58 -2.21", "Ru 2.72 1.60 -2.22", "Ru 4.14 -0.87 -2.22", "O -2.86 0.03 -1.01", "O -5.39 -4.72 -1.08", "Ru 3.95 -5.53 -2.21", "Ru 2.67 -7.75 -2.22"]}, "run_times": ["the ground state of a slab in VASP, in PBEsol and then RPBE and then r²SCAN (73 atoms): 1,338 s on 16 vCPUs (AMD EPYC).", "a core hole of a slab in VASP, in PBEsol and then RPBE and then r²SCAN, 7 runs (73 atoms): 1,332 to 1,735 s each on 16 vCPUs (AMD EPYC, Intel Xeon)."]}